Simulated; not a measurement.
{"formula": "Ti3Cu2Au2", "space_group": "I4/mmm", "property": "magnetic ground state among collinear orders", "method": {"name": "r²SCAN", "program": "dft", "known_error": "On metals with no moment on V to Ni or in an f shell in our tests, it told rightly whether a magnet has a net moment or is an antiferromagnet in 4 of 7, gave moments to 7 of 18 that have no magnetic order, and made weak magnets' moments several times too large. Its competing phases and elements may have used any of our builds. Put on one zero, their energies agreed within 0.13 meV per atom in nine of ten, but about one magnetic run in fifty ended in another state."}, "notes": ["The moments are spins alone, and a site's is that within a sphere whose radius is about 0.4 of its atom's shortest bond.", "A label such as Ti1 counts that element's sites, in the structure's order.", "The values with spin–orbit coupling rest on a further run, with no atom moved and the spins started along c. All the others leave it out.", "r²SCAN can give a metal moments that are too large, or that the real one lacks, and can choose the wrong order."], "caution": "Some of these results are doubtful; see the notes after them.", "values": {"magnetic_order": "antiferromagnetic", "kind_of_order_is_decided_in_this_method": false, "net_moment_μB_per_formula_unit": 0.0, "site_moments_μB": {"Ti1": [0.4, -0.4], "Cu": [0.03, -0.03]}, "with_spin_orbit": {"sizes_of_spin_moments_μB": {"Ti": {"from": 0.01, "to": 0.39}}}, "without_it_on_the_same_k_points": {"sizes_of_spin_moments_μB": {"Ti": {"from": 0.01, "to": 0.38}}}, "list_of_orders": [{"order": "the ground state's order (spins opposed in none of the Ti1–Ti1 pairs at 3.24 Å and all at 10.42 Å)", "energy_meV_per_magnetic_atom": -0.2}, {"order": "spins opposed in none of the Ti1–Ti1 pairs at 3.24 Å and half at 10.42 Å", "energy_meV_per_magnetic_atom": -0.1}, {"order": "parallel spins", "energy_meV_per_magnetic_atom": 0}, {"order": "spins opposed in 1/4 of the Ti1–Ti1 pairs at 3.24 Å and 1/4 at 10.42 Å", "energy_meV_per_magnetic_atom": 21}]}, "structure": {"cell": {"a": 3.24, "c": 20.338}, "sites": [["Ti", "2a", 0, 0, 0], ["Ti", "4e", 0, 0, 0.2911], ["Cu", "4e", 0, 0, 0.4354], ["Au", "4e", 0, 0, 0.1358]], "relaxed_in": "r²SCAN", "starting_structure": "a calculated one, made by putting other elements into a structure from the Materials Project or the Crystallography Open Database and relaxing it with the learned potential PET-OMat"}, "ground_state": {"method": "r²SCAN", "program": "dft", "energy_above_hull_meV_per_atom": 0}, "notes_on_the_results": {"notes": ["By their coarse meshes of k-points, the list's energies can be several meV off.", "The magnetic order is undecided, since the lowest states are too close to rank with confidence. One of them has a net moment of 0.5 μB per formula unit, and the values are for another. Spins are parallel out to 10.25 Å, and opposed in all of the Ti1–Ti1 pairs at 10.42 Å and in all at 11.39 Å. The spins form alternating (001) layers, 10.2 Å apart.", "This is the lowest state found from seven collinear starts. The list's distances and energies, per magnetic atom, are from rougher runs with fewer k-points, on the structure relaxed from parallel spins. With the full k-points, and relaxed only where that promised a gain, this state lies 1.0 meV per magnetic atom below parallel spins. Relaxing this order promised next to no gain, so its structure is the one to which the parallel start relaxed. The list leaves out further states, from +36 up. The atoms that count as magnetic here are 1/3 of the Ti."]}}